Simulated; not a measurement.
{"formula": "La4Sb2AsTe", "space_group": "P2/m", "property": "relaxed structure and formation energy", "method": {"name": "r²SCAN+rVV10", "program": "dft"}, "notes": ["A learned potential took the relaxation's first steps, and DFT finished it. No distortion of lower symmetry was looked for, except any that an order of spins or orbitals brings, so the crystal may be unstable against one.", "The values with spin–orbit coupling rest on a further run, with no atom moved. All the others leave it out.", "The hull is built from a list of measured and predicted phases of these elements, in the same method. Most of those were relaxed by a learned potential and then loosely by DFT, which in a few left the potential's cell as it was.", "The states at the Fermi level are averaged over about 0.1 eV.", "A label such as La1 counts that element's sites, in the structure's order.", "The formation energy is relative to double hcp La, rhombohedral Sb, grey As and trigonal Te.", "Our list of phases has no other structure of this formula, so none was compared."], "structure": {"cell": {"a": 7.848, "b": 4.538, "c": 7.886, "beta": 109.4}, "sites": [["La", "2m", 0.2581, 0, 0.7626], ["La", "2n", 0.2508, 0.5, 0.2394], ["Sb", "1a", 0, 0, 0], ["Sb", "1f", 0, 0.5, 0.5], ["As", "1e", 0.5, 0.5, 0], ["Te", "1g", 0.5, 0, 0.5]], "relaxed_in": "r²SCAN+rVV10", "before_relaxation": {"source": "a calculated one from the Alexandria database", "space_group": "P2/m", "cell": {"a": 7.867, "b": 4.549, "c": 7.902, "beta": 109.39}, "sites": [["La", "2m", 0.2584, 0, 0.7626], ["La", "2n", 0.2512, 0.5, 0.2397], ["Sb", "1a", 0, 0, 0], ["Sb", "1f", 0, 0.5, 0.5], ["As", "1e", 0.5, 0.5, 0], ["Te", "1g", 0.5, 0, 0.5]]}}, "values": {"formation_energy_eV_per_atom": -1.7, "energy_above_hull_meV_per_atom": 24, "cohesive_energy_eV_per_atom": 5.21, "band_gap_eV": 0.0, "states_at_fermi_level_per_eV_per_atom": 0.28, "unenhanced_sommerfeld_coefficient_mJ_per_K2_per_mol_of_atoms": 0.66, "density_g_per_cm3": 6.28, "volume_Å3_per_atom": 33.11, "magnetic_order": "none", "formation_energy_with_spin_orbit_eV_per_atom": -1.702, "band_gap_with_spin_orbit_eV": 0.0, "states_at_fermi_level_with_spin_orbit_per_eV_per_atom": 0.28, "dimensions_of_bonding": 3, "is_polar": false, "nearest_neighbours_Å": {"La–As": 3.14, "La–Sb": 3.18, "La–Te": 3.24}, "neighbours": {"La1": "2 As at 3.15 Å, 3 Sb (1 at 3.18 and 2 at 3.28 Å) and 1 Te at 3.24 Å", "La2": "1 As at 3.14 Å, 3 Sb (2 at 3.18 and 1 at 3.28 Å) and 2 Te at 3.24 Å", "Sb1": "6 La at 3.18 Å [octahedron]", "Sb2": "6 La at 3.28 Å [octahedron]", "As": "6 La (2 at 3.14 and 4 at 3.15 Å) [AsLa₆ octahedron]", "Te": "6 La at 3.24 Å [TeLa₆ octahedron]"}, "lowest_mixture_of_other_formulas": [{"formula": "La6Sb5Te", "space_group": "C2/m", "share_of_atoms": 0.6, "formation_energy_eV_per_atom": -1.609, "structure_is_from": "Alexandria"}, {"formula": "La3As2Te", "space_group": "P-3m1", "share_of_atoms": 0.3, "formation_energy_eV_per_atom": -1.896, "structure_is_from": "OQMD"}, {"formula": "La2AsTe", "space_group": "R-3m", "share_of_atoms": 0.1, "formation_energy_eV_per_atom": -1.906, "structure_is_from": "Alexandria"}], "energy_above_that_mixture_meV_per_atom": 24}, "notes_on_the_results": {"notes": ["Through its 2 As and 1 Te, La1 shares edges with 3 La, and corners with 9 La (La–As/Te–La 89 to 180°). Through its 1 As and 2 Te, La2 shares edges with 3 La, and corners with 9 La (La–As/Te–La 89 to 180°). That count leaves out Sb.", "No lower state came from starting with parallel spins."], "on_the_method": {"known_error": "On compounds with a large volume per atom in our tests, it missed measured formation enthalpies by 0.06 eV per atom and volumes by 1.7% on average. Its competing phases and elements may have used any of our builds. Put on one zero, their energies agreed within 0.13 meV per atom in nine of ten, but about one magnetic run in fifty ended in another state."}}, "run_times": {"relaxation_and_ground_state": ["The learned potential PET-MAD, first guess at the structure, which DFT may not use (8 atoms): 14 s on 4 vCPUs (Intel Xeon).", "r²SCAN+rVV10 single point, 2 runs (8 atoms): 13 s (120 k-points, light settings) and 21 s (32 k-points, spin-polarised) on 4 vCPUs (AMD EPYC).", "r²SCAN+rVV10 single point, 3 runs (8 atoms): from 8 s (120 k-points, spin-polarised, light settings) to 14 s (336 k-points) on 16 vCPUs (AMD EPYC), summing to 32 s.", "r²SCAN+rVV10 relaxation (8 atoms, 128 k-points, 5 steps): 14 s on 16 vCPUs (AMD EPYC).", "r²SCAN+rVV10 single point with band energies (8 atoms, 168 k-points, bands at 249 k-points): 19 s on 16 vCPUs (AMD EPYC).", "r²SCAN+rVV10 single point with density of states (8 atoms, 80 k-points, 640-point k-mesh for the density of states): 15 s on 16 vCPUs (AMD EPYC).", "r²SCAN+rVV10+SOC single point with density of states (8 atoms, 80 k-points, 640-point k-mesh for the density of states): 49 s on 16 vCPUs (AMD EPYC).", "Together these used 38 vCPU-minutes."]}}